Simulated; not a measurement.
{"formula": "Cr2GaC", "space_group": "P6_3/mmc", "property": "magnetic ordering temperature, exchange couplings and magnons", "method": {"name": "r²SCAN linear response, with a classical Monte Carlo", "program": "The DFT code and UppASD 6.0.2"}, "notes": ["The spins are turned slightly, with all the electrons free to relax, and the energy is mapped on E = −Σ J e·e over pairs of unit vectors, so a positive J favours parallel spins.", "The model leaves out anisotropy, which can hold a collinear order against a small gain.", "The Curie–Weiss temperature is much rougher than an ordering temperature, and can have the wrong sign where couplings compete.", "A coupling's neighbours are the number of such pairs that an atom of its first site has, on average.", "The remaining notes are on the crystal's structure and ground state.", "r²SCAN can give a metal moments that are too large, or that the real one lacks, and can choose the wrong order."], "caution": "Some of these results are doubtful; see the notes after them.", "values": {"neel_temperature_K": null, "mean_field_temperature_K": null, "curie_weiss_temperature_K": -236, "model_keeps_the_order": false, "magnon_bandwidth_meV": null, "mean_spins_with_what_they_induce_μB": {"Cr": 1.96}, "chief_couplings": [{"pair": "Cr–Cr", "distance_Å": 2.69, "neighbours": 3, "spins": "opposed", "J_meV": -12.5}, {"pair": "Cr–Cr", "distance_Å": 2.96, "neighbours": 6, "spins": "parallel", "J_meV": 7.7}, {"pair": "Cr–Cr", "distance_Å": 4.0, "neighbours": 3, "spins": "opposed", "J_meV": -17.4}, {"pair": "Cr–Cr", "distance_Å": 4.16, "neighbours": 1, "spins": "parallel", "J_meV": 145.4}, {"pair": "Cr–Cr", "distance_Å": 5.11, "neighbours": 6, "spins": "parallel", "J_meV": -11.2}, {"pair": "Cr–Cr", "distance_Å": 5.13, "neighbours": 6, "spins": "parallel", "J_meV": 7.9}, {"pair": "Cr–Cr", "distance_Å": 5.93, "neighbours": 6, "spins": "parallel", "J_meV": -16.0}]}, "structure": {"cell": {"a": 2.963, "c": 12.474}, "sites": [["Cr", "4f", "1/3", "2/3", 0.5834], ["Ga", "2c", "1/3", "2/3", 0.25], ["C", "2a", 0, 0, 0]], "relaxed_in": "r²SCAN", "starting_structure": "a calculated one from the Materials Project"}, "ground_state": {"method": "r²SCAN", "program": "dft", "energy_above_hull_meV_per_atom": 0, "magnetic_order": "antiferromagnetic"}, "notes_on_the_results": {"notes": ["In this calculation it is a metal.", "All of one atom's couplings add up to: Cr +179 meV. In such a sum each counts as positive where it favours this order. The model fades them out between 12 and 24 Å, and each sum is of the faded ones, though the chief couplings are given whole. Couplings that aren't listed change these sums markedly. In the model, parallel spins lie 120 meV per spin above this order, with the structure held.", "Cooled in UppASD, the model ends in a spiral or canted state, 54 meV per spin below this order. That gain is 37.9% of the cooled state's energy. In that state the Cr–Cr pairs at 5.11 Å that are parallel in this order have a mean cosine of −0.50, and the Cr–Cr pairs at 5.93 Å that are parallel in this order have a mean cosine of −0.49.", "In a classical Monte Carlo (UppASD) the cooled state orders at 612 K, against 1110 K in mean field. Since that state isn't the collinear order that was calculated, neither of its temperatures is given as a value. Couplings from small turns may not hold so far from the calculated order, so they suggest only that turning some spins would lower it.", "The response is on a k-mesh of 1,156 points, with a smearing of 0.1 eV.", "A metal's distant couplings converge slowly. In our test on 142 metals of up to 16 atoms, by the force theorem, a k-mesh 1.5 times as fine, with the couplings faded out by 36 Å, changed the mean-field temperature by a median 1%. It changed those stiffnesses and magnon speeds that we would give as values by a median 3%, and one in ten by over 14%, and it reversed the order's stability against small turns in 9 of the metals."]}, "run_times": {"this_property": ["r²SCAN single point (8 atoms, 243 k-points, spin-polarised, light settings): 27 s on 4 vCPUs (Intel Xeon).", "r²SCAN single point with exchange couplings (8 atoms, 1,156 k-points, spin-polarised): 17 min on 8 vCPUs (Intel Xeon).", "UppASD, classical Heisenberg Monte Carlo temperature scan with the model's ground state (4 spins and 4,860 couplings per cell, supercells of some thousands of spins): 13 min on 4 vCPUs (AMD EPYC).", "Together these used 3.1 vCPU-hours."]}}